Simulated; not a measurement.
{"material": "amorphous Cu₇₅La₂₅", "nominal_atomic_percent": {"Cu": 75.0, "La": 25.0}, "how_its_cells_were_made": "The learned potential PET-MAD-S 1.6 cooled 6 melts of about 100 atoms (starting temperature 1500 to 1600 K) at 12 to 13 K/ps, with its pressure corrected to DFT's, to 45% of their starting temperature, and then to 300 K in a few ps. VASP, in r²SCAN at one k-point, without spin, then relaxed each glass's atoms and volume at 0 K. So fast a quench leaves more disorder than a real glass has, and the composition may really crystallise or unmix.", "cell": "Number 3 of 6. One cell's values scatter about the glass's.", "atoms_in_the_cell": {"Cu": 75, "La": 25}, "structure": {"method": "A learned potential's quench, relaxed in r²SCAN by VASP.", "cubic_cell_side_angstrom": 12.129, "positions_angstrom": {"Cu": [[3.69, 0.89, 10.73], [1.36, 1.96, 5.12], [8.08, 6.35, 9.72], [10.31, 8.09, 0.32], [3.65, 5.98, 5.64], [7.27, 6.93, 4.72], [7.41, 11.07, 4.3], [2.81, 9.11, 1.37], [1.49, 3.51, 11.08], [2.42, 8.11, 11.15], [12.02, 3.9, 4.61], [0.45, 0.21, 1.8], [6.5, 4.36, 9.64], [1.88, 5.49, 0.43], [3.71, 4.43, 2.5], [9.03, 10.1, 11.79], [9.69, 4.35, 9.53], [0.79, 9.74, 2.47], [1.47, 1.03, 11.81], [11.4, 5.23, 7.65], [5.35, 11.31, 9.8], [1.62, 0.44, 7.17], [11.97, 7.66, 6.91], [7.79, 8.01, 11.72], [3.35, 2.03, 3.56], [5.82, 1.73, 9.79], [9.89, 7.01, 8.16], [11.67, 11.94, 5.73], [1.37, 1.43, 9.47], [2.36, 4.1, 4.64], [9.53, 8.4, 10.05], [10.31, 3.91, 2.57], [11.76, 9.11, 8.93], [9.3, 0.44, 5.48], [6.51, 11.92, 2.0], [7.83, 4.63, 3.99], [5.48, 9.5, 7.69], [5.57, 7.18, 6.59], [3.88, 0.92, 8.32], [7.52, 9.97, 9.4], [9.88, 10.8, 9.63], [8.03, 2.44, 8.91], [10.98, 3.98, 12.07], [7.79, 0.17, 10.19], [5.22, 6.33, 3.63], [5.67, 2.9, 7.72], [4.37, 9.8, 11.74], [6.65, 10.58, 11.73], [3.73, 1.16, 5.91], [11.81, 11.69, 8.41], [8.0, 2.27, 6.4], [11.91, 9.1, 4.77], [3.54, 10.85, 6.87], [4.79, 5.34, 8.1], [5.96, 0.8, 11.99], [10.51, 1.65, 1.41], [9.65, 3.38, 4.91], [5.15, 0.24, 4.01], [9.55, 5.93, 11.5], [5.31, 2.14, 2.05], [11.05, 8.16, 2.64], [1.09, 5.6, 6.07], [11.44, 5.89, 1.42], [8.46, 0.12, 0.52], [9.16, 0.41, 8.07], [7.61, 8.01, 7.88], [0.73, 7.73, 0.86], [0.81, 10.05, 6.83], [11.25, 1.55, 3.95], [8.91, 8.7, 4.12], [3.0, 5.77, 10.16], [12.0, 3.62, 9.45], [6.19, 4.51, 1.99], [6.83, 5.71, 11.75], [7.09, 9.08, 5.75]], "La": [[2.57, 3.53, 7.78], [10.19, 11.02, 2.84], [7.85, 5.03, 7.12], [8.56, 6.35, 2.0], [6.78, 9.17, 2.13], [4.44, 6.84, 0.88], [10.39, 6.29, 4.89], [0.99, 3.12, 1.97], [1.94, 11.41, 4.43], [2.42, 10.68, 9.47], [12.13, 10.28, 11.74], [5.31, 3.63, 4.88], [3.57, 11.92, 1.4], [6.37, 12.12, 6.99], [10.67, 1.31, 10.68], [5.42, 7.77, 9.9], [4.35, 3.6, 11.67], [4.48, 9.18, 4.56], [11.12, 2.32, 7.1], [2.58, 7.72, 7.63], [1.74, 6.83, 3.47], [8.08, 3.07, 11.94], [0.06, 6.38, 10.34], [9.77, 9.87, 6.84], [8.11, 1.79, 3.15]]}}, "density": {"method": "The volume that VASP's r²SCAN gave after the learned potential's quench.", "known_error": "Against 31 measured amorphous metals it was 3% high on average, and its root-mean-square error in a change was 9%.", "g_per_cm3": 7.67}, "resistivity": {"method": "Calculated by the Kubo–Greenwood formula, in r²SCAN without spin, by our plane-wave PAW DFT code, at 500 eV on a shifted 3×3×3 mesh. The formula's delta function is broadened to a half-width of 0.1 eV at 1/e of its height. The conductivity is averaged over the axes. The structure is VASP's relaxed one, with no thermal motion, so the temperature enters only by the Fermi function. Spin–orbit coupling, localisation beyond the cell, and a real sample's impurities, voids and surfaces are left out.", "known_error": "It narrowly missed our bar on 93 measured amorphous metals with under 40% of Mn, Fe and Co. It was about 10% low on average, and the root-mean-square error of the logarithm was 26% (32% among films), against 53% for one constant. By a split made afterwards, the 71 that are based on transition metals give 21% against 28%, with 83% of clearly different pairs in the right order, where our bar is 85%. All ten that measure over 300 µΩ cm came out at 0.4 to 0.7 of that. Only one of the 93 held nitrogen, and none was a boride or phosphide of an early transition metal.", "cautions": ["Some of these results are doubtful; see the notes after them."], "at_300_k_microohm_cm": 133.0, "at_other_broadenings_microohm_cm": {"0.05 eV": 142.0, "0.2 eV": 129.0, "0.4 eV": 136.0}, "notes_on_the_results": {"cautions": ["In this cell, the program found no broadening at which the conductivity is level at 300 K.", "Among the checked alloys that were calculated at 100 to 200 µΩ cm, one constant did as well as this method (22%), so a small difference from another such alloy may not be real."]}}, "density_of_states": {"method": "Our sums over the same levels, in r²SCAN without spin, by our plane-wave PAW DFT code, each broadened by exp(−x²/s²) with s = 0.15 eV, and counting both spins.", "known_error": "It wasn't checked against measurements. A measured Sommerfeld coefficient is larger than the bare one, by the electrons' coupling to vibrations and spins.", "at_the_fermi_level_per_ev_and_atom": 0.55}, "run_times": ["r²SCAN ground state and Kubo–Greenwood sums in our DFT code (100 atoms): 514 s on 16 vCPUs (AMD EPYC)."]}